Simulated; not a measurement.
{"step": "TaI* → Ta* + I*", "covered_by": "C*, 13 in the cell, or 9.3 a nm²", "face": "Al₃Ta(110)", "about": "Part of a network of reactions for the thermal atomic layer deposition of Al3Ta on itself. The slab was cut from the crystal at rev-vdW-DF2's lattice (a = 3.846, c = 8.550 Å), and is 8.1 Å thick, with its lowest 57% of atoms held and Al outermost. In rev-vdW-DF2 it had the lowest surface energy of 23 endings of 9 low-index faces that aren't polar, each in its smallest cell, at chemical potentials midway between those of the film's equilibria with its two neighbouring solids. In rev-vdW-DF2's tests of this slab with Cl, CO and an adatom, a finer k-mesh than the energies' moved an energy of adsorption by up to 0.01 eV (0.7%), a wider cell (where the site was the same) by 0.01 eV (0.6%), and more held layers by 0.04 eV (2.3%), where the percentages are of those energies' mean size.", "method": "Plane-wave PAW DFT in our DFT code. rev-vdW-DF2 made the structures and vibrations, from starts that learned potentials proposed, and r²SCAN+rVV10, optB88-vdW and RPBE are single points on those structures. optB88-vdW is close kin to rev-vdW-DF2, so their agreement shows little. RPBE has no dispersion, so it binds large fragments too weakly, to the slab and to each other. A star marks what is adsorbed. Energies are electronic, with no zero-point energy unless they say so. PET-MAD ran with D3 dispersion. The slab is Al66Ta18, with its lowest 48 atoms held, in a cell of 1.40 nm² by 25 Å, with a dipole correction. Its k-mesh is 2×2 shifted for structures and 3×3 for energies, which are extrapolated from a Gaussian smearing of 0.2 eV. Each energy had a search for lower electronic states. rev-vdW-DF2's also tested for a magnet, and the other methods have spin only where it found one. In a bond or a structure the slab's atoms are marked (s) and the layer's (l), and z is from the slab's highest atom under the layer alone. Atoms count as bonded within 1.22 times the sum of their covalent radii plus 0.1 Å, and hollows of different stacking aren't told apart. Wavenumbers are with the slab held still, so by the reduced mass the stretch of a bond to one of its atoms is too low, by up to about half where that atom is much the lighter. The layer is held still too, so the stretch of a heavy atom's bond to one of its light atoms can be several times too low. The layer's copies are spectators, and whatever the equation names is added to them. Every structure has that same count, which stay whole on the slab but are arranged anew, and its energy is taken against the layer alone, as its own search arranged it, which needn't be the lowest way. What is added can squeeze the spectators into the rest of a small cell, which can cost more than on a wide face at this coverage. Only a metal atom that is added, bare or in a complex, may bond to spectators, and not if one of its ligands is their like. Any other bond to one counts as another species, and so as another step. Whether such a layer would form, or last at a process's temperature, isn't tested here. Each reactant and product is at its lowest found, in a cell of its own with the whole layer.", "the_layer_alone_in_rev-vdW-DF2": {"copies_by_their_bonds": {"C to 4 Al and 1 Ta": 7, "C to 3 Al and 1 Ta": 4, "C to 5 Al and 2 Ta": 1, "C to 4 Al and 2 Ta": 1}, "copies_under_a_slab_atom": 6, "it_rebuilds_the_face": "It moves atoms of the slab by up to about 1.7 Å."}, "search": "The learned potential PET-MAD began 18 scans and 40 guesses with the bonds half made, tried tops in 64 further arrangements of the spectators, and refined the lowest. DFT tried 2 of its lowest paths, and a lower one may exist. Moves between sites, of the spectators too, are taken to be faster than the step.", "known_errors": ["Against 15 barriers of small molecules on Ru, Rh, Ir and NiAl, derived from measurements (three are those of functionals that match molecular beams, one of them RPBE), the mean absolute error was 0.41 eV (46% of the mean size) in rev-vdW-DF2, 0.50 (55%) in r²SCAN+rVV10, 0.35 (39%) in optB88-vdW and 0.16 (18%) in RPBE. On average rev-vdW-DF2 put the 7 from the gas 0.56 eV (77%) too low, the 5 splittings on the surface 0.29 eV (31%) too low and the 3 recombinations 0.28 eV (22%) too high. In rev-vdW-DF2, 29 differences between them of over 0.2 eV (0.87 on average) were 58% off, and 86% had the right sign. So rev-vdW-DF2 missed our pass mark (0.2 eV and 25%, with differences under 50% off and 85% right in sign). RPBE met it. Trends between faces are barely tested. No measured case had a halogen, a precursor or a large ligand, or was on Mo or a silicide.", "In all 26 whole reactions that were checked against tabulated enthalpies (of metal halides, carbonyls and RuO₄), all four methods put the way from the gaseous precursor to the film too far uphill, by a mean 1.6 to 1.9 eV a molecule (47% to 57% of the mean size). Their spread doesn't show this error, and how it's shared among the steps is unknown.", "That check is of clean faces. Among spectators only two values were checked, water's binding among O on Ru and CO's barrier to burning among O on Rh (with 0.44 of a layer, against the measured 0.5), and the mean absolute error was 0.18 eV (20% of the mean size) in rev-vdW-DF2, 0.33 (37%) in r²SCAN+rVV10, 0.18 (21%) in optB88-vdW and 0.27 (30%) in RPBE. These are too few for a pass.", "A lower arrangement may exist. A fragment that is no step's reactant has seldom had such a start.", "Of 161 random states and tops on covered faces, a search twice as long from another seed found one lower by over 0.1 eV for 29 (18%), by 1.12 eV at most, and only a higher one for 25. It found one for 1 of the 2 that had none.", "In 14 random cases with no spin in the narrower cells, VASP's r²SCAN+rVV10 gave the saddles' heights over their two ends within 0.008 eV of this program's on average (1.0% of their mean size), and 0.04 eV at worst."], "outcome": "The top is a saddle that was converged on DFT's forces, with a negative curvature along its mode. DFT relaxations from its two sides gave the structures before and after it. Those could stop at 0.05 eV/Å, so either may be a shelf and no true minimum.", "top_above_the_reactants_eV": {"covered": {"rev-vdW-DF2": 0.58, "r²SCAN+rVV10": 0.6, "optB88-vdW": 0.63, "RPBE": 0.59, "range": "0.05 eV, 8% of their mean size (0.05 eV without RPBE)"}, "clean": {"rev-vdW-DF2": 0.85, "r²SCAN+rVV10": 0.98, "optB88-vdW": 0.82, "RPBE": 0.81}}, "top_above_the_products_eV": {"covered": {"rev-vdW-DF2": 0.9, "r²SCAN+rVV10": 1.36, "optB88-vdW": 0.92, "RPBE": 1.12, "range": "0.46 eV, 43% of their mean size (0.46 eV without RPBE)"}, "clean": {"rev-vdW-DF2": 0.19, "r²SCAN+rVV10": 0.19, "optB88-vdW": 0.16, "RPBE": 0.18}}, "reaction_energy_eV": {"covered": {"rev-vdW-DF2": -0.32, "r²SCAN+rVV10": -0.76, "optB88-vdW": -0.29, "RPBE": -0.53, "range": "0.47 eV, 99% of their mean size (0.47 eV without RPBE)", "signs": "agree"}, "clean": {"rev-vdW-DF2": 0.67, "r²SCAN+rVV10": 0.79, "optB88-vdW": 0.66, "RPBE": 0.63}}, "rise_of_the_top_from_the_clean_face_eV": {"rev-vdW-DF2": -2.46, "r²SCAN+rVV10": -2.6, "optB88-vdW": -2.25, "RPBE": -2.18, "range": "0.42 eV, 18% of their mean size (0.35 eV without RPBE)", "signs": "agree"}, "rates": {"about": "By transition-state theory, at kT/h over the highest in free energy of the top and the two sides, with no tunnelling, diffusion or count of equivalent paths. Where two fragments meet, a constant is per site, and is to be multiplied by both coverages. The adsorbate's atoms vibrate harmonically on a rigid slab, with imaginary modes and those under 50 cm⁻¹ raised to that, which understates the entropy of what is loosely bound. They leave out the layer's own vibrations and the entropy of its arrangements.", "°C": [200, 300, 400], "forward": {"rev-vdW-DF2_zero_point_change_to_the_top_eV": -0.01, "rev-vdW-DF2_prefactor_over_the_top_at_300_°C_per_s": "2.3e+12", "log10_rate_constant_per_s": {"rev-vdW-DF2": [6.2, 7.3, 8.1], "r²SCAN+rVV10": [6.1, 7.2, 8.0], "optB88-vdW": [5.7, 6.9, 7.7], "RPBE": [6.2, 7.3, 8.0], "range": [0.5, 0.4, 0.4], "range_without_RPBE": [0.5, 0.4, 0.4]}}, "backward": {"rev-vdW-DF2_zero_point_change_to_the_top_eV": 0.0, "rev-vdW-DF2_prefactor_over_the_top_at_300_°C_per_s": "1.7e+12", "log10_rate_constant_per_s": {"rev-vdW-DF2": [2.7, 4.3, 5.5], "r²SCAN+rVV10": [-2.2, 0.4, 2.1], "optB88-vdW": [2.4, 4.2, 5.4], "RPBE": [0.3, 2.4, 3.9], "range": [4.9, 3.9, 3.4], "range_without_RPBE": [4.9, 3.9, 3.4]}}}, "in_rev-vdW-DF2": {"apart": {"TaI*": "Ta to 4 Al and 1 Ta; I to 1 Al; Ta to a spectator's C (×3)", "Ta*": "Ta to 6 Al and 1 Ta; Ta to a spectator's C (×4)", "I*": "I to 2 Al"}, "along_the_path": {"before": {"eV_against_the_top_on_the_structures_mesh": -0.6, "parting_Ta1–I2_Å": 2.79, "bonded": "Ta to 4 Al and 1 Ta; I to 1 Al; Ta to a spectator's C (×3)"}, "top": {"eV_against_the_top_on_the_structures_mesh": 0.0, "parting_Ta1–I2_Å": 3.5, "bonded": "Ta to 4 Al and 1 Ta; I to 2 Al; Ta to a spectator's C (×3)"}, "after": {"eV_against_the_top_on_the_structures_mesh": -0.11, "parting_Ta1–I2_Å": 4.43, "bonded": "Ta to 4 Al and 1 Ta; I to 3 Al; Ta to a spectator's C (×3)"}}, "at_the_top": {"bonds_to_the_slab_Å": {"Ta1–Al(s)": [2.64, 2.65, 2.83, 3.05], "Ta1–Ta(s)": [3.01], "I2–Al(s)": [2.86, 2.9]}, "own_bonds_Å": {"Ta1–I2": 3.5}, "bader_charge_e": 0.34, "bader_charges_e": {"Ta1": 1.01, "I2": -0.68}, "work_function_eV": {"the_layer_alone": 4.24, "with_it": 4.24}, "wavenumbers_cm-1": "36i 43 100 131 148 163", "to_the_nearest_spectators_Å": ["Ta1–C(l) 2.11", "Ta1–C(l) 2.12", "Ta1–C(l) 2.15"], "structure_Å": "Ta1 0.00 0.00 -0.05; I2 1.70 -2.67 1.45; Ta(s) 2.64 0.77 -1.27; Al(s) -0.27 0.02 -2.69; Al(s) -0.03 2.53 -0.81; Al(s) -2.53 1.54 -0.79; Al(s) 0.24 -2.65 -1.02; Al(s) 2.85 -2.01 -1.13; C(l) 1.19 -0.87 -1.56; C(l) -1.74 -0.33 -1.22; C(l) 1.47 1.54 0.25"}}, "notes_on_the_results": {"doubts": ["TaI*, with the layer, moves an atom of the slab by about 2.09 Å, so it doesn't simply lie on the face as that was cut.", "Ta*, with the layer, moves an atom of the slab by about 1.8 Å, so it doesn't simply lie on the face as that was cut.", "I*, with the layer, moves an atom of the slab by about 1.76 Å, so it doesn't simply lie on the face as that was cut.", "The top, with the layer, moves an atom of the slab by about 2.05 Å, so it doesn't simply lie on the face as that was cut.", "The top is taken against the reactant's rearranged layer too."]}, "run_times": ["a search for a fragment's layers with the learned potential PET-MAD (102 atoms): 2,537 s on 16 vCPUs (AMD EPYC).", "anneals by molecular dynamics, and relaxations with a learned potential, and not DFT (97 atoms): 112 s on one shared H100.", "relaxations with a learned potential, and not DFT (97 atoms): 2 s on one shared H100.", "rev-vdW-DF2 relaxation of a slab in our DFT code, 5 runs (97 atoms): 92 to 288 s each on 16 vCPUs (AMD EPYC, Intel Xeon).", "rev-vdW-DF2 single point on a slab in our DFT code, with a search for lower electronic states, 6 runs (97 to 99 atoms): 34 to 577 s each on 16 vCPUs (AMD EPYC, Intel Xeon).", "a search for a fragment's poses with the learned potential PET-MAD (86 atoms): 118 s on 16 vCPUs (AMD EPYC).", "a search for a step's saddles with the learned potential PET-MAD, 2 runs (86 to 99 atoms): 592 to 1,800 s each on 16 vCPUs (Intel Xeon).", "a search for a fragment's poses among spectators with the learned potential PET-MAD (99 atoms): 1,071 s on 16 vCPUs (Intel Xeon).", "rev-vdW-DF2 search for a saddle and its ends in our DFT code, with the learned potential PET-MAD choosing the steps (99 atoms): 833 s on 16 vCPUs (AMD EPYC).", "r²SCAN+rVV10 single point on a slab in our DFT code, with a search for lower electronic states, 3 runs (97 to 99 atoms): 178 to 309 s each on 16 vCPUs (AMD EPYC, Intel Xeon).", "optB88-vdW single point on a slab in our DFT code, with a search for lower electronic states, 3 runs (97 to 99 atoms): 47 to 87 s each on 16 vCPUs (AMD EPYC, Intel Xeon).", "RPBE single point on a slab in our DFT code, with a search for lower electronic states, 3 runs (97 to 99 atoms): 43 to 187 s each on 16 vCPUs (AMD EPYC, Intel Xeon).", "rev-vdW-DF2 force constants of an adsorbate by finite differences in our DFT code (99 atoms): 191 s on 16 vCPUs (AMD EPYC)."]}